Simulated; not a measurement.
{"formula": "C10H11NO2", "space_group": "P2_1", "property": "spin–orbit splittings at the band edges", "method": {"name": "r²SCAN with spin–orbit coupling", "program": "dft", "known_error": "In our tests on 11 semiconductors with no atom heavier than tellurium, r²SCAN's split-off energies were typically 5% under the measured ones (in Carrier and Wei, arXiv:cond-mat/0403409), while its gaps are usually too narrow, and its spin splittings have had only one test against measurement (Sakano et al., arXiv:1205.3005)."}, "notes": ["The bands, and so the gap, were made self-consistent with spin–orbit coupling, with no atom moved.", "Coordinates of k are in the reciprocal axes of the conventional cell.", "The remaining notes are on the crystal's structure and ground state.", "In a crystal of molecules, the gap in r²SCAN+rVV10 was typically 35 to 45% narrower than by G₀W₀ in our tests."], "values": {"r²SCAN_gap_without_the_coupling_eV": 3.58, "r²SCAN_gap_with_the_coupling_eV": 3.58, "valence_top_at": "near k = (0.17, 0, 0)", "conduction_bottom_at": "near k = (0.5, 0.38, −0.5)", "valence_spin_splitting_meV": 2, "valence_spin_splitting_coefficient_α_eV_Å": "under 0.05", "conduction_spin_splitting_meV": 0}, "structure": {"cell": {"a": 8.286, "b": 5.482, "c": 9.58, "beta": 108.26}, "sites": [["C", "2a", 0.0481, 0.0066, 0.2956], ["C", "2a", 0.0609, 0.7622, 0.3553], ["C", "2a", 0.1538, 0.8554, 0.0854], ["C", "2a", 0.1686, 0.0474, 0.2059], ["C", "2a", 0.3183, 0.7197, 0.1448], ["C", "2a", 0.3756, 0.509, 0.0864], ["C", "2a", 0.3776, 0, 0.6735], ["C", "2a", 0.4179, 0.8367, 0.266], ["C", "2a", 0.406, 0.2706, 0.6487], ["C", "2a", 0.4434, 0.9304, 0.8361], ["H", "2a", 0.0416, 0.7414, 0.0704], ["H", "2a", 0.0818, 0.5322, 0.7787], ["H", "2a", 0.0712, 0.1396, 0.3844], ["H", "2a", 0.1433, 0.9408, -0.0205], ["H", "2a", 0.1528, 0.2338, 0.1649], ["H", "2a", 0.2424, 0.9576, 0.6296], ["H", "2a", 0.3195, 0.3848, 0.687], ["H", "2a", 0.3667, 0.0227, 0.8953], ["H", "2a", 0.3807, 0.3126, 0.5325], ["H", "2a", 0.4335, 0.7344, 0.8519], ["H", "2a", 0.443, 0.8907, 0.6123], ["O", "2a", 0.2853, 0.4009, 0.9756], ["O", "2a", 0.3448, 0.0313, 0.3054], ["N", "2a", 0.0727, 0.5664, 0.4019]], "relaxed_in": "r²SCAN+rVV10", "starting_structure": "a measured one from the Crystallography Open Database"}, "ground_state": {"method": "r²SCAN+rVV10", "program": "dft", "energy_above_hull_meV_per_atom": 206, "magnetic_order": "none"}, "notes_on_the_results": {"notes": ["Without the coupling, neither edge is a threefold level that lies clear of the other bands, so no split-off energy is given.", "Spins at the valence edge: the band's two branches lie 2.3 meV apart. The edge lies 0.133 Å⁻¹ from Γ, where time reversal makes them meet, and 1.2 meV higher than the band there. Near Γ they have no splitting that is linear in k, or one with a coefficient under 0.05 eV Å. The fit gives about 0.011, which is too small to be resolved here.", "Spins at the conduction edge: the band's two branches lie within 1 meV of each other. The edge lies 0.143 Å⁻¹ from the zone-boundary point k = (0.5, 0.5, −0.5), where time reversal makes them meet, and 34 meV lower than the band there. That is more than the splitting, so the edge has been moved by something else, and no linear coefficient describes it.", "The remaining notes are on the crystal's structure and ground state.", "Its volume ends 9% smaller than in the measured structure from which it began. The calculation leaves out thermal and zero-point expansion."]}, "run_times": {"this_property": ["r²SCAN single point, 2 runs (48 atoms): 7 s (32 k-points) and 15 s (96 k-points) on 16 vCPUs (AMD EPYC).", "r²SCAN single point with band energies, 2 runs (48 atoms, 32 k-points): 20 s (bands at 48 k-points) and 22 s (bands at 78 k-points) on 16 vCPUs.", "r²SCAN+SOC single point with band energies (48 atoms, 32 k-points, with a search for the band edges over many further k-points): 1.8 min on 16 vCPUs (AMD EPYC).", "Together these used 46 vCPU-minutes."]}}